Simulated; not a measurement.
{"material": "amorphous Co₇₃Zr₁₅Ni₁₂", "nominal_atomic_percent": {"Co": 73.0, "Ni": 12.0, "Zr": 15.0}, "how_its_cells_were_made": "The learned potential PET-OMat-S 1.0 cooled 4 melts of about 100 atoms (starting temperature 1700 to 1800 K) at 13 to 14 K/ps, with its pressure corrected to DFT's, to 45% of their starting temperature, and then to 300 K in a few ps. VASP, in r²SCAN at one k-point, with collinear spin from a ferromagnetic start, then relaxed each glass's atoms and volume at 0 K. So fast a quench leaves more disorder than a real glass has, and the composition may really crystallise or unmix.", "cell": "Number 1 of 4. One cell's values scatter about the glass's.", "atoms_in_the_cell": {"Co": 72, "Ni": 12, "Zr": 15}, "structure": {"method": "A learned potential's quench, relaxed in r²SCAN by VASP.", "cubic_cell_side_angstrom": 10.74, "positions_angstrom": {"Co": [[9.87, 2.66, 1.21], [7.58, 3.3, 0.92], [6.64, 9.07, 7.23], [4.35, 1.62, 5.94], [6.46, 0.06, 8.91], [0.28, 9.37, 6.93], [6.4, 4.15, 9.0], [1.86, 2.23, 7.71], [4.68, 7.44, 7.13], [0.96, 5.68, 10.01], [5.88, 3.39, 6.48], [1.32, 8.1, 10.6], [3.39, 4.15, 2.14], [4.7, 5.18, 7.51], [3.91, 8.1, 0.25], [5.67, 2.85, 2.38], [9.66, 5.04, 8.68], [9.82, 3.98, 5.08], [6.19, 2.04, 4.46], [8.52, 3.31, 9.56], [0.65, 2.95, 3.12], [8.18, 2.11, 5.75], [0.7, 10.58, 10.55], [10.53, 5.27, 3.1], [3.04, 6.89, 8.82], [2.88, 6.07, 0.51], [2.47, 4.67, 8.29], [0.71, 8.99, 4.71], [8.56, 5.99, 4.25], [2.47, 1.13, 9.75], [9.82, 2.46, 7.45], [0.63, 4.37, 6.88], [5.0, 6.07, 9.74], [0.75, 2.36, 5.47], [7.43, 9.08, 2.96], [9.99, 7.63, 3.36], [1.67, 2.05, 1.24], [8.0, 4.09, 7.11], [6.68, 10.09, 0.46], [7.29, 2.03, 8.04], [8.63, 10.66, 7.4], [9.63, 9.99, 3.57], [8.61, 6.41, 1.9], [8.72, 3.81, 2.93], [4.6, 6.39, 2.11], [6.55, 6.32, 5.81], [6.73, 5.0, 2.31], [10.15, 0.36, 5.66], [9.71, 4.84, 0.51], [4.95, 8.74, 2.6], [5.26, 8.66, 9.15], [1.21, 4.47, 1.43], [0.29, 6.74, 1.33], [3.1, 3.51, 6.23], [5.18, 4.34, 0.51], [2.7, 5.9, 6.18], [3.99, 2.08, 0.79], [7.5, 5.35, 10.65], [0.31, 0.55, 8.22], [2.86, 3.85, 10.47], [6.29, 0.55, 6.5], [7.79, 10.7, 4.81], [9.38, 6.93, 10.13], [7.22, 4.15, 4.69], [6.5, 6.93, 3.52], [1.72, 4.48, 4.48], [2.42, 8.15, 6.13], [6.24, 1.79, 10.63], [4.58, 0.03, 10.33], [5.18, 0.36, 1.96], [9.21, 5.84, 6.52], [6.28, 8.7, 5.02]], "Ni": [[3.0, 9.51, 3.95], [4.37, 9.57, 6.1], [10.22, 9.13, 9.09], [7.91, 8.96, 9.33], [0.82, 9.09, 2.29], [1.1, 0.48, 3.62], [10.42, 0.55, 1.72], [4.28, 0.21, 7.96], [5.29, 10.65, 4.2], [4.33, 7.44, 4.67], [9.62, 1.71, 3.83], [0.38, 6.46, 5.19]], "Zr": [[7.31, 6.64, 8.31], [8.9, 0.79, 9.94], [2.78, 10.24, 1.39], [2.17, 0.21, 6.03], [8.8, 8.32, 5.77], [9.34, 8.99, 0.98], [6.54, 7.55, 0.68], [4.48, 2.61, 8.7], [0.49, 3.03, 9.71], [2.24, 6.94, 3.19], [3.28, 1.95, 3.6], [7.72, 0.99, 2.29], [2.51, 9.4, 8.74], [4.64, 4.83, 4.45], [0.51, 6.99, 7.83]]}}, "density": {"method": "The volume that VASP's r²SCAN gave after the learned potential's quench.", "known_error": "Against 31 measured amorphous metals it was 3% high on average, and its root-mean-square error in a change was 9%.", "g_per_cm3": 8.47}}